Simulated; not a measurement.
{"formula": "CsSb4F13", "space_group": "I-4", "property": "refractive index and optical absorption", "method": {"name": "r²SCAN by independent particles, moved to HSE06's gap, without excitons, local fields, phonons or spin–orbit coupling", "program": "dft", "known_error": "In our tests on 54 crystals with direct gaps over 1.2 eV, it missed the refractive index measured below the gap by 3% on average, while Abbe numbers were about a quarter too high, and absorption near the edge was often only half the measured."}, "notes": ["If p, d or f levels of Sb form a band edge, spin–orbit coupling mixes them, which can brighten a weak or forbidden transition, though not one that parity forbids.", "The onsets rest on HSE06's gap, which is too narrow in such halides, and leave out excitons, which lower a real edge and so take back part of that error. In our tests on five, that gap lay from 1.5 eV under the measured edge of absorption to 0.3 above it.", "Coordinates of k are in the reciprocal axes of the conventional cell.", "The remaining notes are on the crystal's structure and ground state.", "The gap of a halide in r²SCAN is typically 25 to 35% too narrow, by our tests."], "structure": {"cell": {"a": 9.582, "c": 6.833}, "sites": [["Cs", "2a", 0, 0, 0], ["Sb", "8g", 0.0175, 0.3023, 0.4923], ["F", "2c", 0, 0.5, 0.25], ["F", "8g", 0.0785, 0.3663, 0.9082], ["F", "8g", 0.0771, 0.8473, 0.6417], ["F", "8g", 0.1025, 0.7611, 0.2817]], "relaxed_in": "r²SCAN", "starting_structure": "a guess, made by putting other elements into another crystal's structure, and relaxing or resizing it with learned potentials"}, "values": {"refractive_index_at_long_wavelengths": 1.63, "electronic_permittivity": 2.66, "refractive_index_at_589_nm": 1.65, "refractive_index_at_589_nm_by_polarisation": {"across c": 1.64, "along c": 1.67}, "birefringence_at_long_wavelengths": 0.022, "birefringence_at_589_nm": 0.025, "abbe_number": 41, "onset_of_direct_absorption_at_1_per_μm_eV": 6.31, "onset_above_band_gap_eV": 0.27, "onset_of_direct_absorption_at_10_per_μm_eV": 6.52, "direct_absorption_at_589_nm_per_μm": 0, "efficiency_of_an_ideal_solar_cell_0.5_μm_thick_by_direct_absorption_percent": 0.0}, "ground_state": {"method": "r²SCAN", "program": "dft", "energy_above_hull_meV_per_atom": 0, "magnetic_order": "none"}, "notes_on_the_results": {"notes": ["Every transition is moved up by 0.86 eV, which makes the least direct gap 6.31 eV, as in HSE06. The band gap in HSE06 is 6.05 eV, and without phonons nothing is absorbed between the two.", "The transition across r²SCAN's least direct gap, at a point near k = (0.01, 0.01, 0.47), is weak: its Kane energy 2|p|²/m is 0.23 eV, as a mean over polarisations (0.00 across c and 0.68 along c). The first transition at that point whose mean Kane energy is 1 eV or more lies 0.30 eV higher.", "The polarisations' onsets lie close together: their spread, from where one reaches 1 per μm to where all do, is 0.02 eV.", "Up to 13 eV, the mean ε₂, smoothed by 0.1 eV, has peaks of 3.7 at 7.2 eV, 2.6 at 9.1 eV and 2.5 at 9.9 eV."]}, "run_times": {"this_property": ["HSE06 single point with band energies (18 atoms, 3×3×3 k-mesh, bands at 6 k-points): 52 s on 16 vCPUs (Intel Xeon).", "r²SCAN single point with independent-particle optics (18 atoms, 48 k-points, 12-point k-mesh for the optics, 143 bands, k·p interpolation between the k-points): 81 s on 4 vCPUs (Intel Xeon).", "r²SCAN single point with independent-particle optics (18 atoms, 48 k-points, 1 k-point for the optics, 39 empty bands): 36 s on 4 vCPUs (Intel Xeon).", "Together these used 22 vCPU-minutes."]}}